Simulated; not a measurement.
{"fragment": "SiF2I2", "formula": "SiF2I2", "face": "Mo₃Si(110)", "about": "Part of a network of reactions for the thermal atomic layer deposition of Mo3Si on itself. The slab was cut from the crystal at rev-vdW-DF2's lattice (a = 4.891 Å), and is 6.7 Å thick, with its lowest 44% of atoms held and Si outermost. In rev-vdW-DF2 it had the lowest surface energy of 15 endings of 5 low-index faces that aren't polar, each in its smallest cell, at chemical potentials midway between those of the film's equilibria with its two neighbouring solids. In rev-vdW-DF2's tests of this slab with Cl, CO and an adatom, a finer k-mesh than the energies' moved an energy of adsorption by up to 0.008 eV (0.5%), a wider cell (where the site was the same) by 0.005 eV (0.3%), and more held layers by 0.05 eV (3.1%), where the percentages are of those energies' mean size.", "method": "Plane-wave PAW DFT. rev-vdW-DF2 made the structures and vibrations, from starts that learned potentials proposed, and r²SCAN+rVV10, optB88-vdW and RPBE are single points on those structures. optB88-vdW is close kin to rev-vdW-DF2, so their agreement shows little, and RPBE has no dispersion, so it binds large fragments too weakly. A star marks what is adsorbed. Each fragment is alone in its cell on a clean face, where a film that grows is crowded and rough. Energies are electronic, with no zero-point energy unless they say so. The slab is Mo48Si24, with its lowest 32 atoms held, in a cell of 1.35 nm² by 25 Å, with a dipole correction. Its k-mesh is 2×2 shifted for structures and 3×3 shifted for energies, which are extrapolated from a Gaussian smearing of 0.2 eV. Each energy had a search for lower electronic states. rev-vdW-DF2's also tested for a magnet, and the other methods have spin only where it found one. Free molecules and solids were relaxed in rev-vdW-DF2 too, in cells and meshes of their own, and each method has one cutoff for them and the slab. Atoms count as bonded within 1.22 times the sum of their covalent radii plus 0.1 Å, and hollows of different stacking aren't told apart. Wavenumbers are with the slab held still, so by the reduced mass the stretch of a bond to one of its atoms is too low, by up to about half where that atom is much the lighter.", "search": "The learned potential PET-MAD relaxed 112 starts, which were made by bringing the free molecule down onto the face, and as that could put its centre on the slab, 72 more that were docked. It then tried 96 changes to the lowest. Another learned potential relaxed 144 more starts. DFT relaxed 4 of the proposed structures.", "known_errors": ["Against 9 binding energies of H, O and small molecules on Ru, Rh and Ir, derived from measurements, the mean absolute error was 0.33 eV (29% of the mean size) in rev-vdW-DF2, 0.49 (43%) in r²SCAN+rVV10, 0.33 (29%) in optB88-vdW and 0.29 (25%) in RPBE. In rev-vdW-DF2, all of them were too strong. RPBE's error is mostly that of NH₃ and two alkanes, which it binds too weakly or not at all. In rev-vdW-DF2, 7 differences between them of over 0.2 eV (0.61 on average) were 25% off, and 100% had the right sign. So rev-vdW-DF2 missed our pass mark (0.2 eV and 25%, with differences under 50% off and 85% right in sign). Trends between faces are barely tested. No measured case had a halogen, a precursor or a large ligand, or was on Mo or a compound.", "A random 75 early fragments were searched again, about three times as hard and from another seed. In rev-vdW-DF2 that found a state over 0.1 eV lower (3% of a mean formation energy) in 6 of them, by at most 0.8 eV. The larger ones among them had had about 50 to 65 starts on PET-MAD, where later ones have 112."], "adsorption_energy_eV": {"reaction": "SiF2I2(g) → SiF2I2*", "rev-vdW-DF2": -1.7, "r²SCAN+rVV10": -1.65, "optB88-vdW": -1.73, "RPBE": -0.51, "range": "1.22 eV, 87% of their mean size (0.08 eV without RPBE)", "signs": "agree"}, "formation_energy_eV": {"reaction": "2 HF(g) + SiH4(g) + 2 HI(g) → SiF2I2* + 4 H2(g)", "rev-vdW-DF2": -5.46, "r²SCAN+rVV10": -5.64, "optB88-vdW": -5.62, "RPBE": -3.88, "range": "1.76 eV, 34% of their mean size (0.18 eV without RPBE)", "signs": "agree"}, "desorption": {"about": "Whole, by detailed balance with an ideal gas, assuming that every collision sticks with no barrier, on 15 sites a nm². It may react sooner. The adsorbate's atoms vibrate harmonically on a rigid slab, with imaginary modes and those under 50 cm⁻¹ raised to that, which understates the entropy of what is loosely bound.", "°C": [200, 300, 400], "rev-vdW-DF2_zero_point_change_on_adsorbing_eV": -0.01, "free_energy_of_adsorption_at_10_Pa_eV": {"rev-vdW-DF2": [-0.39, -0.13, 0.13], "r²SCAN+rVV10": [-0.34, -0.08, 0.17], "optB88-vdW": [-0.42, -0.16, 0.1], "RPBE": [0.8, 1.06, 1.32]}, "log10_rate_constant_per_s": {"rev-vdW-DF2": [-0.5, 2.5, 4.5], "r²SCAN+rVV10": [0.0, 2.9, 4.9], "optB88-vdW": [-0.8, 2.2, 4.3], "RPBE": [12.2, 13.0, 13.5], "range": [13.0, 10.8, 9.2], "range_without_RPBE": [0.8, 0.7, 0.6]}}, "in_rev-vdW-DF2": {"bonded": "Si to 1 Si; I to 1 Mo (×2)", "bonds_to_the_slab_Å": {"Si2–Si(s)": [2.39], "I4–Mo(s)": [2.89], "I5–Mo(s)": [2.89]}, "own_bonds_Å": {"F1–Si2": 1.61, "Si2–F3": 1.61, "Si2–I4": 2.77, "Si2–I5": 2.77}, "bader_charge_e": -0.61, "bader_charges_e": {"F1": -0.86, "Si2": 1.83, "F3": -0.86, "I4": -0.36, "I5": -0.36}, "work_function_eV": {"clean": 4.7, "with_it": 5.24}, "d_band_centre_of_the_bonded_atoms_when_clean_eV": -0.28, "largest_move_of_a_slab_atom_Å": 0.12, "wavenumbers_cm-1": "21 33 40 53 91 92 102 140 142 154 186 223 327 792 871", "structure_Å": "F1 0.00 0.00 3.55; Si2 0.71 1.00 2.50; F3 1.51 2.13 3.32; I4 2.83 -0.77 2.29; I5 -1.67 2.41 2.29; Si(s) 0.60 0.85 0.11; Mo(s) 2.26 -1.10 -0.52; Mo(s) -1.79 1.76 -0.52"}, "doubts": ["Some of these results are doubtful; see the notes after them."], "notes_on_the_results": {"doubts": ["In DFT 1 of its 4 starts didn't stay whole, and the lowest of those became SiF2I* + I*, so this minimum may be a high and short-lived one, whose energy is no guide to how strongly the face binds it."]}, "run_times": ["a search for a fragment's poses with the learned potential PET-MAD (77 atoms): 764 s on 16 vCPUs (AMD EPYC).", "relaxations with a learned potential, and not DFT (77 atoms): 17 s on one shared H100.", "rev-vdW-DF2 relaxation of a slab, 5 runs (72 to 77 atoms): 31 to 202 s each on 16 vCPUs (AMD EPYC, Intel Xeon).", "rev-vdW-DF2 single point on a slab, with a search for lower electronic states, 3 runs (72 to 77 atoms): 15 to 275 s each on 16 vCPUs (AMD EPYC).", "r²SCAN+rVV10 single point on a slab, with a search for lower electronic states, 2 runs (72 to 77 atoms): 108 to 165 s each on 16 vCPUs (AMD EPYC).", "optB88-vdW single point on a slab, with a search for lower electronic states, 2 runs (72 to 77 atoms): 43 to 50 s each on 16 vCPUs (AMD EPYC).", "RPBE single point on a slab, with a search for lower electronic states, 2 runs (72 to 77 atoms): 35 to 67 s each on 16 vCPUs (AMD EPYC, Intel Xeon).", "rev-vdW-DF2 force constants of an adsorbate by finite differences in the DFT code (77 atoms): 399 s on 16 vCPUs (AMD EPYC)."]}